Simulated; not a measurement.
{"formula": "In4GaBi2", "space_group": "Cmmm", "property": "orbital make-up of the electronic states", "method": {"name": "r²SCAN+rVV10, with Löwdin's projections of the states", "program": "our DFT code", "known_error": "In our tests on 61 crystals, our DFT code and VASP agreed within 0.05 eV on a centre and 1 point on a share nine times in ten, but another choice of orbitals often changes a share by 10 to 60% of itself, and typically moves a centre by 0.1 eV, or by 0.3 for an early metal's d and 0.7 for a metal's p."}, "notes": ["Our DFT code projects the states on free atoms' orbitals, made orthogonal by Löwdin's method, and our own script averages over energy, so counts and shares are approximate.", "A shell's centre is the mean energy of the middle 80% of its filled states, over all its element's atoms, and its marks are the means around their 10% and 90% points. Its count includes its share of the bonds, so a formally empty shell has one too.", "Energies are from the Fermi level, and states are counted down to −17 eV. A shell may have gaps between its marks, so its centre is a mean and needn't be a level. Weight in a distant band can pull a mark far out, and the centre too.", "Densities of states are of both spins, and are converged to about 5%, except beside narrow peaks and in dips. Those at the Fermi level are averaged over about 0.1 eV, so beside a steep edge they take in its tail.", "The rest of the states lies in shells that aren't named, such as most elements' outer s, or in no orbital, as between the atoms.", "These states are calculated without spin–orbit coupling, which would split Bi 6p and In 5p."], "values": {"filled_shells": {"In 5s": {"electrons_per_atom": 1.3, "centre_eV": -4.77, "lower_mark_eV": -8.3, "upper_mark_eV": -0.9}, "In 5p": {"electrons_per_atom": 1.7, "centre_eV": null, "lower_mark_eV": null, "upper_mark_eV": -0.7}, "Ga 4s": {"electrons_per_atom": 1.5, "centre_eV": -4.78, "lower_mark_eV": -7.9, "upper_mark_eV": -0.9}, "Ga 4p": {"electrons_per_atom": 1.6, "centre_eV": null, "lower_mark_eV": null, "upper_mark_eV": -0.8}, "Bi 6s": {"electrons_per_atom": 1.8, "centre_eV": -10.58, "lower_mark_eV": -11.9, "upper_mark_eV": -4.5}, "Bi 6p": {"electrons_per_atom": 3.0, "centre_eV": -2.66, "lower_mark_eV": -6.6, "upper_mark_eV": -0.5}}, "states_at_the_fermi_level_per_eV_per_atom": 0.44, "mean_states_per_eV_per_atom_in_ranges_from_the_fermi_level": {"−1.5 to 0 eV": 0.49, "−0.3 to 0 eV": 0.46, "0 to 0.3 eV": 0.44, "0 to 1.5 eV": 0.45}, "shares_at_the_fermi_level_percent": {"Bi 6p": 38, "In 5p": 27, "In 5s": 19, "Ga 4p": 6, "Ga 4s": 5, "Bi 6s": 2, "the rest": 3}, "states_at_the_fermi_level_per_eV_per_atom_of_its_element": {"In 5s": 0.15, "In 5p": 0.21, "Ga 4s": 0.15, "Ga 4p": 0.17, "Bi 6s": 0.036, "Bi 6p": 0.58}}, "structure": {"cell": {"a": 8.967, "b": 9.955, "c": 4.334}, "sites": [["In", "4e", 0.25, 0.25, 0], ["In", "4j", 0, 0.2397, 0.5], ["Ga", "2a", 0, 0, 0], ["Bi", "4h", 0.2729, 0, 0.5]], "relaxed_in": "r²SCAN+rVV10", "starting_structure": "a calculated one from the Alexandria database"}, "ground_state": {"method": "r²SCAN+rVV10", "program": "our DFT code", "energy_above_hull_meV_per_atom": 118, "magnetic_order": "none"}, "notes_on_the_results": {"notes": ["Part of In 5p lies far down, among the s bands, which pull its lower mark down to −10.0 eV, and can pull its centre too, which comes out at −3.79 eV, so neither is given as a value.", "Part of Ga 4p lies far down, among the s bands, which pull its lower mark down to −9.9 eV, and can pull its centre too, which comes out at −3.77 eV, so neither is given as a value.", "Within 1.5 eV of the Fermi level the density of states, per eV and atom and averaged over about 0.1 eV, is highest (0.56) at −1.10 eV. Within 1.5 eV of the Fermi level it is lowest (0.41) at +0.50 eV."]}, "run_times": {"this_property": ["Our DFT code, r²SCAN+rVV10 single point with density of states (7 atoms, 288 k-points, 1,500-point k-mesh for the density of states): 16 s on 16 vCPUs (AMD EPYC)."]}}